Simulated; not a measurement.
{"formula": "Mg2SnS4", "space_group": "Pnma", "property": "Seebeck coefficient against doping and temperature", "of": {"carriers": "electrons"}, "method": {"name": "Boltzmann equation at a constant relaxation time, on r²SCAN's bands with spin–orbit coupling", "program": "The DFT code and BoltzTraP2 26.3.1", "known_error": "In our only tests with gaps over 1 eV in r²SCAN, on three oxides and TiCoSb, whose gaps reach 2.2 eV, it fell short of all 14 measured coefficients, typically by a third. Our checks add no k-points between the lines that a note describes, so a value can occasionally be off by several times what they show, above all where many bands cross near an edge, as in a supercell."}, "notes": ["Each mass is that of one parabolic band with as many electrons and the same conductivity or Seebeck coefficient.", "The values without an axis are for grains of all orientations side by side.", "While one sign of carrier conducts, the coefficient depends on how the relaxation time changes with energy, and not on its length. The second set of values has scattering in proportion to the density of states, which in doped crystals missed measurements by more, nearly always falling short, and sometimes had the wrong sign.", "The highest power factor is sought among the dopings of 10¹⁷ to 10²¹ per cm³ that give the coefficient the carriers' own sign, and leave the Fermi level within 0.5 eV of the gap.", "Doping only moves the Fermi level in the static crystal's bands, which is crude at 10²¹ per cm³. Phonon drag and polarons are left out, and whether the crystal can be so doped or so heated isn't calculated.", "The remaining notes are on the crystal's structure and ground state.", "The gap in r²SCAN is typically 20 to 30% too narrow, by our tests."], "structure": {"cell": {"a": 13.011, "b": 7.541, "c": 6.242}, "sites": [["Mg", "4a", 0, 0, 0], ["Mg", "4c", 0.2306, 0.25, 0.4987], ["Sn", "4c", 0.41, 0.25, 0.9247], ["S", "4c", 0.0752, 0.25, 0.7511], ["S", "4c", 0.4078, 0.25, 0.3036], ["S", "8d", 0.1683, 0.5041, 0.2428]], "relaxed_in": "r²SCAN", "starting_structure": "a calculated one from the Materials Project"}, "values": {"net_doping_per_cm3": [1e+18, 1e+19, 1e+20, 1e+21], "seebeck_coefficient_microvolt_per_K": {"300 K": [-567, -371, -191, -47], "600 K": [-659, -461, -266, -84], "900 K": [-698, -500, -302, -109]}, "seebeck_coefficient_with_scattering_by_density_of_states_microvolt_per_K": {"300 K": [-482, -286, -113, -44], "600 K": [-598, -400, -212, -72], "900 K": [-658, -460, -266, -95]}, "seebeck_coefficient_by_axis_microvolt_per_K": {"a": {"300 K": [-539, -343, -160, -33], "600 K": [-625, -427, -233, -53], "900 K": [-662, -464, -266, -68]}, "b": {"300 K": [-585, -389, -210, -62], "600 K": [-682, -484, -289, -103], "900 K": [-719, -521, -323, -126]}, "c": {"300 K": [-556, -360, -178, -23], "600 K": [-635, -437, -241, -51], "900 K": [-670, -472, -273, -77]}}, "conductivity_over_relaxation_time_1e18_per_ohm_m_s": {"300 K": [0.036, 0.36, 3.4, 22], "600 K": [0.028, 0.28, 2.7, 20], "900 K": [0.023, 0.23, 2.2, 18]}, "conductivity_over_relaxation_time_by_axis_1e18_per_ohm_m_s": {"a": {"300 K": [0.012, 0.12, 0.99, 4.2], "600 K": [0.0069, 0.069, 0.63, 3.6], "900 K": [0.0049, 0.048, 0.46, 2.9]}, "b": {"300 K": [0.048, 0.48, 4.7, 41], "600 K": [0.043, 0.43, 4.3, 39], "900 K": [0.04, 0.4, 3.9, 36]}, "c": {"300 K": [0.05, 0.49, 4.5, 22], "600 K": [0.033, 0.33, 3.1, 18], "900 K": [0.024, 0.24, 2.3, 15]}}, "fermi_level_above_the_conduction_band_bottom_eV": {"300 K": [-0.1, -0.04, 0.03, 0.16], "600 K": [-0.27, -0.15, -0.03, 0.15], "900 K": [-0.46, -0.28, -0.1, 0.13]}, "conductivity_mass_in_electron_masses": {"300 K": [0.77, 0.78, 0.84, 1.3], "600 K": [1.0, 1.0, 1.1, 1.4], "900 K": [1.2, 1.2, 1.3, 1.6]}, "seebeck_mass_in_electron_masses": {"300 K": [1.8, 1.8, 1.9, 1.6], "600 K": [1.8, 1.8, 1.8, 1.5], "900 K": [1.6, 1.6, 1.6, 1.3]}, "highest_power_factor_over_relaxation_time_1e10_W_per_m_K2_s": {"300 K": 13, "600 K": 23, "900 K": 28}, "doping_at_that_power_factor_per_cm3": {"300 K": 2e+20, "600 K": 3e+20, "900 K": 4e+20}, "seebeck_coefficient_at_that_power_factor_microvolt_per_K": {"300 K": -147, "600 K": -176, "900 K": -186}, "gap_of_these_bands_eV": 2.65}, "ground_state": {"method": "r²SCAN", "program": "dft", "energy_above_hull_meV_per_atom": 10, "magnetic_order": "none"}, "notes_on_the_results": {"notes": ["The bands have a gap of 2.65 eV, against a gap of 2.67 eV without spin–orbit coupling.", "The sums count the calculated bands' states within 1.2 eV of the band edges, with BoltzTraP2's limit on the Fermi function's argument (fd._FD_XMAX) set to 60. For the second set, our script finds the mean squared velocity at each energy in bins of 0.005 meV, on up to eight randomly shifted k-meshes.", "BoltzTraP2 interpolated the bands from 504 k-points that symmetry leaves distinct, and misses further points near the edges by about 2 meV. The crystal's lattice planes lie up to 13.0 Å apart, so each k-point near a band edge was put on a line of 16 across the zone, at right angles to those planes. As a check, the sums were repeated with lines of half as many, and with a Fourier series that is smoother from one line to the next, each time with other random shifts. That changes the given tables of Seebeck coefficients and conductivities by 1% or less, with a coefficient's size taken as at least 86 μV/K and at most 500."]}, "run_times": {"this_property": ["r²SCAN+SOC single point with band energies, 3 runs (28 atoms, 18 k-points): from 36 s (bands at 22 k-points) to 99 s (bands at 92 k-points) on 16 vCPUs (AMD EPYC), summing to 3.3 min.", "r²SCAN+SOC single point with band energies, 3 runs (28 atoms, 18 k-points): from 2.2 min (bands at 124 k-points) to 2.9 min (bands at 125 k-points) on 16 vCPUs (Intel Xeon), summing to 7.6 min.", "BoltzTraP2, band interpolation and Boltzmann transport, 3 runs (28 atoms, 24 bands): from 20 s (269 irreducible k-points) to 24 s (504 irreducible k-points) on 4 vCPUs (AMD EPYC), summing to 64 s.", "Together these used 3.0 vCPU-hours."]}}